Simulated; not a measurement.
{"formula": "LaIrGeO", "space_group": "P4/nmm", "property": "orbital make-up of the electronic states", "method": {"name": "r²SCAN, with Löwdin's projections of the states", "program": "our DFT code", "known_error": "In our tests on 61 crystals, our DFT code and VASP agreed within 0.05 eV on a centre and 1 point on a share nine times in ten, but another choice of orbitals often changes a share by 10 to 60% of itself, and typically moves a centre by 0.1 eV, or by 0.3 for an early metal's d and 0.7 for a metal's p."}, "notes": ["Our DFT code projects the states on free atoms' orbitals, made orthogonal by Löwdin's method, and our own script averages over energy, so counts and shares are approximate.", "A shell's centre is the mean energy of the middle 80% of its filled states, over all its element's atoms, and its marks are the means around their 10% and 90% points. Its count includes its share of the bonds, so a formally empty shell has one too.", "What a shell has below the lowest energy that is counted, as in the 2s bands of N, O and F, is left out, so its count can be short.", "Energies are from the Fermi level, and states are counted down to −12 eV, or −17 for Ge 4s. A shell may have gaps between its marks, so its centre is a mean and needn't be a level. Weight in a distant band can pull a mark far out, and the centre too.", "Densities of states are of both spins, and are converged to about 5%, except beside narrow peaks and in dips. Those at the Fermi level are averaged over about 0.1 eV, so beside a steep edge they take in its tail.", "The rest of the states lies in shells that aren't named, such as most elements' outer s, or in no orbital, as between the atoms. Most metals' empty p shells aren't projected on, so their neighbours' counts and shares take in part of that weight.", "The d shell of La is wide enough to take in part of the neighbours' states, so its weight in the filled states and at the Fermi level can be too high.", "The f shell of La is empty in the free atom, so its count is mixed in from other states, and its weight in the filled states and at the Fermi level depends much on the projection.", "These states are calculated without spin–orbit coupling, which would split Ir 5d."], "values": {"filled_shells": {"La 5d": {"electrons_per_atom": 1.4, "centre_eV": -3.89, "lower_mark_eV": -5.9, "upper_mark_eV": -1.4}, "La 4f": {"electrons_per_atom": 0.2, "centre_eV": -3.07, "lower_mark_eV": -4.4, "upper_mark_eV": -0.8}, "Ir 5d": {"electrons_per_atom": 8.1, "centre_eV": -2.69, "lower_mark_eV": -5.2, "upper_mark_eV": -0.8}, "Ge 4s": {"electrons_per_atom": 1.5, "centre_eV": -8.64, "lower_mark_eV": -10.3, "upper_mark_eV": -2.4}, "Ge 4p": {"electrons_per_atom": 2.7, "centre_eV": -3.19, "lower_mark_eV": -5.4, "upper_mark_eV": -0.7}, "O 2p": {"electrons_per_atom": 4.7, "centre_eV": -3.79, "lower_mark_eV": -4.5, "upper_mark_eV": -2.9}}, "states_at_the_fermi_level_per_eV_per_atom": 0.18, "mean_states_per_eV_per_atom_in_ranges_from_the_fermi_level": {"−1.5 to 0 eV": 0.52, "−0.3 to 0 eV": 0.31, "0 to 0.3 eV": 0.14, "0 to 1.5 eV": 0.15}, "shares_at_the_fermi_level_percent": {"Ir 5d": 40, "Ge 4p": 31, "La 5d": 10, "Ge 4s": 4, "O 2p": 4, "La 4f": 3, "the rest": 7}, "states_at_the_fermi_level_per_eV_per_atom_of_its_element": {"La 5d": 0.072, "La 4f": 0.018, "Ir 5d": 0.28, "Ge 4s": 0.031, "Ge 4p": 0.22, "O 2p": 0.029}}, "structure": {"origin_choice": 2, "cell": {"a": 4.121, "c": 8.703}, "sites": [["La", "2c", 0.25, 0.25, 0.3625], ["Ir", "2a", 0.75, 0.25, 0], ["Ge", "2c", 0.25, 0.25, 0.8471], ["O", "2b", 0.75, 0.25, 0.5]], "relaxed_in": "r²SCAN", "starting_structure": "a calculated one from the Alexandria database"}, "ground_state": {"method": "r²SCAN", "program": "our DFT code", "energy_above_hull_meV_per_atom": 0, "magnetic_order": "none"}, "notes_on_the_results": {"notes": ["Within 1.5 eV of the Fermi level the density of states, per eV and atom and averaged over about 0.1 eV, is highest (1.15) at −1.00 eV. It stays above half of that from −1.18 to −0.78 eV. Within 1.5 eV of the Fermi level it is lowest (0.10) at +0.45 eV."]}, "run_times": {"this_property": ["Our DFT code, r²SCAN single point with density of states (8 atoms, 324 k-points, 2,048-point k-mesh for the density of states): 12 s on 16 vCPUs (AMD EPYC)."]}}